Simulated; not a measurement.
{"property": "core-level binding energies and their shifts (XPS)", "surface": "bare Ge(100), with buckled dimers (p(2×2))", "species": "What this step leaves on the surface.", "step": "Dissociative adsorption, on bare Ge(100), with buckled dimers (p(2×2)): SiH(NMe₂)₃ dissociates at its bond to NMe₂", "equation": "SiH(NMe₂)₃ → SiH(NMe₂)₂* + NMe₂*", "notation": "A star marks what is bound to the surface. NMe₂ is dimethylamido.", "molecules": ["SiH(NMe₂)₃, tris(dimethylamino)silane (3DMAS)"], "structure_from": "r²SCAN+rVV10 in our DFT code relaxed it, after a search with a learned potential. In that functional the step's energy is -1.62 eV, where a negative one is downhill. That doesn't show that the step occurs, and the product may have lower forms.", "series": ["Core levels after a step on several surfaces: SiH(NMe₂)₃ dissociates at its bond to NMe₂, changing the surface", "Core levels after a step on bare Ge(100), with buckled dimers (p(2×2)): a precursor of Si dissociates at its bond to NMe₂, changing the rest of the precursor"], "slab": "The slab was cut from the bulk crystal, with 7 atomic layers and an H-capped back. The lowest 2 layers and their H are held. Here its cell has 56 Ge, 35 H, Si, 6 C and 3 N in all, on 1.28 nm², which makes 0.78 of the added species per nm². The p(2×2) buckling stands in for the real face's closely related c(4×2).", "definition": "A binding energy is the energy that takes one electron out of that atom's core shell, with the other electrons relaxed and the nuclei held, as in the main line of an X-ray photoelectron spectrum (XPS). It counts from the clean face's vacuum level, with the substrate's own lines held where they are on the clean face, as spectra are aligned in practice. A measured spectrum counts from the sample's Fermi level, and so lies several eV lower, so it's the distances between the lines here, the substrate's included, that compare with one. A shift is this line less the other, so that a positive one is a higher binding energy. Its initial-state part is the change in the depth of the shell's Kohn–Sham level without a hole, and its final-state part is the rest, which is negative where the hole is better screened. Satellites, multiplets and vibrations are left out.", "method": "Plane-wave PAW DFT in VASP 6.6.1, in r²SCAN, HSE06 and PBEsol, all on that one structure, with a cutoff of 450 eV, real-space projectors, Gaussian smearing of 0.05 eV, a shifted 2×2 mesh, and the Coulomb kernel cut off across the vacuum. The PAW files are Ge_d, H, Si_GW, C and N_GW. Each energy is the difference of two self-consistent total energies, with and without the hole (ΔSCF). The hole is spherical and has no spin, and the rest of the core is frozen. The runs have no spin. The electron leaves the slab. Our own classical correction turns the thin slab, with a hole in every cell, into a thick solid with one hole. It treats the hole as a charge in a layered dielectric (after Komsa and Pasquarello, Phys. Rev. Lett. 110, 095505, 2013), whose permittivity is the slab's own answer to a field in r²SCAN. With a hole the bands' fillings are held, with few or no empty bands, so VASP's warnings of too few bands and of their order are expected. The energy is minimised until a step gains under 3 meV, or for at most 16 steps (twice, if those still gain over 30), in PBEsol from the ground state's orbitals, and then in each other functional from the last one's. That aims at the state which grows out of the ground state, though where the hole pulls an empty level down, electrons can drift into it. Ge's 3d shell is in the valence, so a hole in its 3p shell stands in for one in 3d. HSE06 took one point of that mesh, plus r²SCAN's change from there to the whole mesh. Charges are Bader's, from critic2, and count the hole's own. They're only a rough guide to a shift, since a hole makes its atom's basin swell, and the border between two atoms of one element moves easily. So a species' gain of Bader electrons overstates what the hole draws from the slab, most of all where its atom is bonded to the surface. A bond here is a distance within about 0.4 Å of the sum of two covalent radii. For H that is 0.3 Å, so a line's fragment may be named without an H that bridges to the surface.", "scale": "The calculation gives only differences, so each functional is made to match one measured line of each element, which no shift depends on: Si 2p3/2 at 107.1 eV in SiH4 gas (our estimate from the 107.3 eV that Ozaki et al., 2016 give for Si 2p, which we take for the doublet's centre); N 1s at 405.52 eV in NH3 gas (as given by Jana and Herbert, 2023); C 1s at 290.84 eV in CH4 gas (as given by Wang and Chong, 2025); Ge 3d5/2 at 36.85 eV in GeH4 gas (our estimate from the unresolved doublet's 36.9 eV in Perry and Jolly, 1973, on a later calibration).", "known_errors": "Our lab check was on bare and ended faces of Si, Ge, diamond and SiC, small organic molecules on Si and Ge, and bare III–V faces. r²SCAN missed 31 measured shifts between two lines of one element in one sample by 0.12 eV on average, or 25% of their mean size (HSE06 by 0.12 eV and PBEsol by 0.14 eV), and by 0.6 at most, and had the right sign in 24 of the 25 of 0.2 eV or more. It missed 6 distances between lines of unlike elements by 0.17 eV on average, or 0.06% (HSE06 by 0.16 eV and PBEsol by 0.24 eV), and by 0.3 at most. In a change of those from one species or surface to another it missed by 0.23 eV, or 25% of the changes' mean size. That met our own marks. It had no case like this one, with such a species on this sort of substrate, so these values' errors may be larger. On the molecules by which we chose the PAW files, r²SCAN's shifts differed on average from those of all-electron PySCF, whose whole core relaxes, by 0.18 eV for Si (7%; 6 molecules; 0.11 eV in the final-state part alone), 0.04 eV for N (1%; 8 molecules; 0.02 eV in the final-state part alone), 0.05 eV for C (1%; 10 molecules; 0.03 eV in the final-state part alone) and 0.04 eV for Ge (1%; 5 molecules; 0.10 eV in the final-state part alone). In tests on a few insulators and semiconductors, a line moved by 0.03 eV on average and 0.16 at most with the holes twice as far apart, at the same coverage (21 holes, in PBEsol); by 0.03 eV on average and 0.10 at most with a thicker slab (9 holes, in PBEsol); by 0.01 eV on average and 0.08 at most with a finer k-mesh (15 holes, in PBEsol); by 0.03 eV on average and 0.13 at most with a cutoff of 600 eV and exact projectors (9 holes, in r²SCAN). No shift of a surface species from a free molecule was checked against measurements, and such a one also has the error of the face's vacuum level. The lines are for this coverage, and include the field of the species in the other cells. In three PBEsol tests outside metals, a quarter of the coverage moved a line by 0.14 to 0.37 eV, or 14 to 27% of the species' change to the vacuum level. A line also depends on its structure: bonds 0.02 Å shorter moved one molecule's Hf 4f by 0.22 eV.", "substrate": {"about": "Its own lines are of a hole on one atom near the clean slab's middle, which is only 4 Å under its outermost atoms, moved by their initial-state shifts to the mean of that element's atoms there.", "binding_energy_eV": {"Ge 3d5/2": {"r²SCAN": 33.8, "HSE06": 33.82, "PBEsol": 33.82}}, "standard_deviation_of_those_atoms'_levels_in_r²SCAN_eV": {"Ge": 0.07}, "electronic_permittivity_in_the_slab's_middle_in_r²SCAN": 15.6, "change_of_the_vacuum_level_from_the_clean_face's_in_r²SCAN_eV": -1.17}, "lines": [{"line": "Si 2p3/2", "atom": "Si1", "which_is": "Si in C4H13N2Si, bonded to H and 2 N, and to Ge of the surface", "atoms_like_it_with_itself": 1, "bond_lengths_ang": {"H": [1.48], "N": [1.7, 1.89], "surface Ge": [2.37]}, "height_over_the_clean_face's_outermost_heavy_atom_ang": 1.8, "binding_energy_eV": {"r²SCAN": 105.84, "HSE06": 105.87, "PBEsol": 105.71}, "shifts": [{"from": "free SiH(NMe2)3's Si bonded to H and 3 N", "eV": {"r²SCAN": -0.32, "HSE06": -0.34, "PBEsol": -0.37}, "initial-state_part_in_r²SCAN_eV": 1.93, "final-state_part_in_r²SCAN_eV": -2.25}], "in_r²SCAN": {"bader_charge_without_and_with_the_hole_e": [2.19, 1.62], "species'_gain_of_bader_electrons_with_the_hole": 0.73, "correction_for_the_hole's_images_already_included_eV": 2.65}}, {"line": "N 1s", "atom": "N2", "which_is": "N in C2H6N, bonded to 2 C, and to Ge of the surface", "atoms_like_it_with_itself": 1, "bond_lengths_ang": {"C": [1.44, 1.45], "surface Ge": [1.87]}, "height_over_the_clean_face's_outermost_heavy_atom_ang": 1.3, "binding_energy_eV": {"r²SCAN": 402.47, "HSE06": 402.44, "PBEsol": 402.6}, "shifts": [{"from": "free SiH(NMe2)3's N bonded to 2 C and Si", "eV": {"r²SCAN": -1.28, "HSE06": -1.35, "PBEsol": -1.31}, "initial-state_part_in_r²SCAN_eV": 0.95, "final-state_part_in_r²SCAN_eV": -2.23}], "in_r²SCAN": {"bader_charge_without_and_with_the_hole_e": [-1.26, -1.2], "species'_gain_of_bader_electrons_with_the_hole": 0.33, "correction_for_the_hole's_images_already_included_eV": 2.57}}, {"line": "C 1s", "atom": "C3", "which_is": "C in C2H6N, bonded to 3 H and N", "atoms_like_it_with_itself": 2, "bond_lengths_ang": {"H": [1.09, 1.1, 1.1], "N": [1.45]}, "height_over_the_clean_face's_outermost_heavy_atom_ang": 2.4, "binding_energy_eV": {"r²SCAN": 290.06, "HSE06": 290.01, "PBEsol": 290.0}, "shifts": [{"from": "free SiH(NMe2)3's C bonded to 3 H and N", "eV": {"r²SCAN": -1.07, "HSE06": -1.13, "PBEsol": -1.11}, "initial-state_part_in_r²SCAN_eV": 0.65, "final-state_part_in_r²SCAN_eV": -1.72}], "in_r²SCAN": {"bader_charge_without_and_with_the_hole_e": [0.43, -0.77], "species'_gain_of_bader_electrons_with_the_hole": 0.22, "correction_for_the_hole's_images_already_included_eV": 2.74}}, {"line": "N 1s", "atom": "N4", "which_is": "N in C4H13N2Si, bonded to 2 C and Si, and to Ge of the surface", "atoms_like_it_with_itself": 1, "bond_lengths_ang": {"C": [1.48, 1.48], "Si": [1.89], "surface Ge": [2.12]}, "height_over_the_clean_face's_outermost_heavy_atom_ang": 1.5, "binding_energy_eV": {"r²SCAN": 404.42, "HSE06": 404.42, "PBEsol": 404.45}, "shifts": [{"from": "free SiH(NMe2)3's N bonded to 2 C and Si", "eV": {"r²SCAN": 0.67, "HSE06": 0.63, "PBEsol": 0.54}, "initial-state_part_in_r²SCAN_eV": 3.07, "final-state_part_in_r²SCAN_eV": -2.4}], "in_r²SCAN": {"bader_charge_without_and_with_the_hole_e": [-1.45, -1.31], "species'_gain_of_bader_electrons_with_the_hole": 0.41, "correction_for_the_hole's_images_already_included_eV": 2.61}}, {"line": "N 1s", "atom": "N5", "which_is": "N in C4H13N2Si, bonded to 2 C and Si", "atoms_like_it_with_itself": 1, "bond_lengths_ang": {"C": [1.45, 1.45], "Si": [1.7]}, "height_over_the_clean_face's_outermost_heavy_atom_ang": 2.9, "binding_energy_eV": {"r²SCAN": 403.99, "HSE06": 403.96, "PBEsol": 404.04}, "shifts": [{"from": "free SiH(NMe2)3's N bonded to 2 C and Si", "eV": {"r²SCAN": 0.24, "HSE06": 0.17, "PBEsol": 0.13}, "initial-state_part_in_r²SCAN_eV": 1.81, "final-state_part_in_r²SCAN_eV": -1.57}], "in_r²SCAN": {"bader_charge_without_and_with_the_hole_e": [-1.58, -1.34], "species'_gain_of_bader_electrons_with_the_hole": 0.4, "correction_for_the_hole's_images_already_included_eV": 2.92}}, {"line": "C 1s", "atom": "C6", "which_is": "C in C4H13N2Si, bonded to 3 H and N", "atoms_like_it_with_itself": 4, "bond_lengths_ang": {"H": [1.09, 1.09, 1.09], "N": [1.48]}, "height_over_the_clean_face's_outermost_heavy_atom_ang": 2.0, "binding_energy_eV": {"r²SCAN": 290.79, "HSE06": 290.78, "PBEsol": 290.68}, "shifts": [{"from": "free SiH(NMe2)3's C bonded to 3 H and N", "eV": {"r²SCAN": -0.34, "HSE06": -0.36, "PBEsol": -0.44}, "initial-state_part_in_r²SCAN_eV": 1.54, "final-state_part_in_r²SCAN_eV": -1.88}], "in_r²SCAN": {"bader_charge_without_and_with_the_hole_e": [0.34, -0.81], "species'_gain_of_bader_electrons_with_the_hole": 0.28, "range_of_the_like_atoms'_initial-state_shifts_from_this_one_eV": [-0.19, 0.07], "correction_for_the_hole's_images_already_included_eV": 2.68}}, {"line": "Ge 3d5/2", "atom": "Ge7", "which_is": "surface Ge bonded to 3 Ge, and to N of the species", "atoms_like_it_with_itself": 1, "bond_lengths_ang": {"Ge": [2.47, 2.49, 2.56], "species N": [1.87]}, "height_over_the_clean_face's_outermost_heavy_atom_ang": -0.4, "binding_energy_eV": {"r²SCAN": 33.78, "HSE06": 33.81, "PBEsol": 33.79}, "shifts": [{"from": "the substrate's own line", "eV": {"r²SCAN": -0.02, "HSE06": -0.01, "PBEsol": -0.03}, "initial-state_part_in_r²SCAN_eV": -0.21, "final-state_part_in_r²SCAN_eV": 0.19}], "in_r²SCAN": {"bader_charge_without_and_with_the_hole_e": [0.51, 0.29], "correction_for_the_hole's_images_already_included_eV": 2.37}}, {"line": "Ge 3d5/2", "atom": "Ge8", "which_is": "surface Ge bonded to 3 Ge, and to N of the species", "atoms_like_it_with_itself": 1, "bond_lengths_ang": {"Ge": [2.47, 2.47, 2.5], "species N": [2.12]}, "height_over_the_clean_face's_outermost_heavy_atom_ang": -0.6, "binding_energy_eV": {"r²SCAN": 34.25, "HSE06": 34.34, "PBEsol": 34.21}, "shifts": [{"from": "the substrate's own line", "eV": {"r²SCAN": 0.45, "HSE06": 0.52, "PBEsol": 0.39}, "initial-state_part_in_r²SCAN_eV": 0.33, "final-state_part_in_r²SCAN_eV": 0.12}], "in_r²SCAN": {"bader_charge_without_and_with_the_hole_e": [0.27, 0.04], "correction_for_the_hole's_images_already_included_eV": 2.38}}, {"line": "Ge 3d5/2", "atom": "Ge9", "which_is": "surface Ge bonded to 3 Ge, and to Si of the species", "atoms_like_it_with_itself": 1, "bond_lengths_ang": {"Ge": [2.45, 2.45, 2.5], "species Si": [2.37]}, "height_over_the_clean_face's_outermost_heavy_atom_ang": -0.5, "binding_energy_eV": {"r²SCAN": 33.89, "HSE06": 33.96, "PBEsol": 33.9}, "shifts": [{"from": "the substrate's own line", "eV": {"r²SCAN": 0.1, "HSE06": 0.13, "PBEsol": 0.08}, "initial-state_part_in_r²SCAN_eV": 0.02, "final-state_part_in_r²SCAN_eV": 0.08}], "in_r²SCAN": {"bader_charge_without_and_with_the_hole_e": [-0.17, -0.66], "correction_for_the_hole's_images_already_included_eV": 2.38}}], "agreement_of_the_functionals": {"shifts_whose_sign_they_agree_on": 7, "shifts_whose_sign_they_disagree_on": 0, "other_shifts_within_0.1_eV_of_zero_in_one_or_more": 2, "their_mean_span": "0.08 eV, or 16% of the shifts' mean size"}, "clean_face's_top_atoms'_binding_energies_in_r²SCAN_eV": ["Ge bonded to 3 Ge, 0.0 Å deep: 33.29", "Ge bonded to 4 Ge, 1.6 Å deep: 33.65", "Ge bonded to 3 Ge, 0.8 Å deep: 33.86"], "structure": {"about": "In Å, with z along the outward normal. The atoms with lines are numbered, and the rest of the species and the slab's nearest atoms follow.", "cell_ang": [[11.313, 0.0, 0.0], [0.0, 11.313, 0.0], [0.0, 0.0, 25.0]], "atoms": ["Si1 0.00 0.00 0.00", "N2 -7.86 1.65 -0.46", "C3 -7.57 2.62 0.58", "N4 -1.46 1.15 -0.29", "N5 -0.36 -1.21 1.15", "C6 -1.30 2.51 0.26", "Ge7 -8.30 2.34 -2.14", "Ge8 -1.47 1.15 -2.42", "Ge9 0.31 -0.59 -2.28", "H 0.97 0.94 0.60", "C -2.72 0.57 0.23", "H -2.70 0.58 1.32", "H -2.84 -0.45 -0.11", "H -3.57 1.16 -0.12", "H -0.36 2.95 -0.08", "H -1.30 2.47 1.35", "H -2.13 3.15 -0.08", "C -6.88 0.59 -0.48", "H -7.61 2.13 1.56", "H -8.32 3.42 0.57", "H -6.57 3.08 0.48", "H -5.86 0.94 -0.76", "H -7.16 -0.18 -1.21", "H -6.80 0.11 0.50", "C -0.37 -0.92 2.57", "C -0.90 -2.51 0.82", "H -1.39 -0.90 2.98", "H 0.10 0.04 2.77", "H 0.19 -1.70 3.12", "H -1.97 -2.59 1.08", "H -0.80 -2.71 -0.25", "H -0.36 -3.30 1.36", "Ge -0.64 -2.52 -3.46", "Ge 2.21 0.42 -3.45", "Ge -3.48 0.09 -3.39", "Ge -0.39 3.15 -3.39", "Ge -6.30 3.22 -3.35", "Ge -10.07 4.16 -1.77", "Ge -4.45 -1.65 -1.83", "Ge -2.78 -3.33 -2.62", "Ge -5.27 4.92 -1.81", "Ge -6.13 -2.57 -3.44", "Ge -2.02 -1.11 -4.99", "Ge 0.82 1.72 -4.99"]}, "run_times": ["the ground state of a slab in VASP, in PBEsol and then r²SCAN, with its answer to a field (101 atoms): 1,825 s on 16 vCPUs (AMD EPYC).", "the ground state of a slab in VASP, in PBEsol and then r²SCAN and then HSE06 (101 atoms): 2,197 s on 16 vCPUs (Intel Xeon).", "a core hole of a slab in VASP, in PBEsol and then r²SCAN, 9 runs (101 atoms): 738 to 1,201 s each on 16 vCPUs (AMD EPYC, Intel Xeon).", "a core hole of a slab in VASP, in PBEsol and then r²SCAN and then HSE06, 9 runs (101 atoms): 1,414 to 3,323 s each on 16 vCPUs (AMD EPYC, Intel Xeon)."]}